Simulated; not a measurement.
{"formula": "La3In2Al2", "space_group": "C2/m", "property": "electric field gradients and quadrupole couplings", "method": {"name": "r²SCAN", "program": "dft", "known_error": "In our tests on 74 crystals, none a known magnet or with a U, 83 quadrupole couplings lay typically 10% from the measured ones, but small ones can be far off, and in four salts with nearly degenerate d orbitals Fe's Mössbauer splittings were mostly 1.6 to 3 times too large."}, "notes": ["The gradients are for atoms at rest. Vzz is the tensor's principal value of largest size. A coupling is the size of eQVzz/h, for the isotope's tabulated quadrupole moment Q (Stone, IAEA, INDC(NDS)-0833, 2021). A site's number counts its element's sites in the structure's order.", "Spin–orbit coupling is left out, which can move the gradients at and beside In. In our tests it moved some heavy elements' by next to nothing, and Bi's in Bi₂Se₃ by over half.", "The gradients are those of the magnetic state, whose order, uneven filling of the orbitals or slight distortion can give a site a gradient or an asymmetry that the structure's symmetry forbids. Where it makes a site's atoms differ, the largest is given. An NQR line leaves out the hyperfine field of that order, which would split it."], "caution": "Some of these results are doubtful; see the notes after them.", "structure": {"cell": {"a": 12.096, "b": 4.382, "c": 8.594, "beta": 113.8}, "sites": [["La", "2a", 0, 0, 0], ["La", "4i", 0.1906, 0, 0.6455], ["In", "4i", 0.4716, 0, 0.6674], ["Al", "4i", 0.3078, 0, 0.061]], "relaxed_in": "r²SCAN", "starting_structure": "a calculated one from the Alexandria database"}, "values": {"sites": {"La1": {"Vzz_1e21_V_per_m2": 6.42, "asymmetry": 0.39, "isotope": "139La", "quadrupole_coupling_size_MHz": 32.0, "highest_NQR_line_MHz": 6.75}, "La2": {"Vzz_1e21_V_per_m2": -5.5, "asymmetry": 0.28, "isotope": "139La", "quadrupole_coupling_size_MHz": 27.4, "highest_NQR_line_MHz": 5.83}, "In": {"Vzz_1e21_V_per_m2": -9.39, "asymmetry": 0.21, "isotope": "115In", "quadrupole_coupling_size_MHz": 175, "highest_NQR_line_MHz": 29.1}, "Al": {"Vzz_1e21_V_per_m2": 0.61, "asymmetry": 0.09, "Vzz_axis": "at 62° to its shortest bond (to Al)", "isotope": "27Al", "quadrupole_coupling_size_MHz": 2.15, "highest_NQR_line_MHz": 0.645}}}, "ground_state": {"method": "r²SCAN", "program": "dft", "energy_above_hull_meV_per_atom": 53, "magnetic_order": "ferromagnetic"}, "notes_on_the_results": {"notes": ["By Löwdin's projections, Al's p orbital along the axis of Vzz holds 0.78 electrons, and the two across it 0.80 each on average. These counts move charge from anions to cations, so they compare only between sites with like neighbours, and to about 0.03 electron. In our tests an imbalance of under 0.2 electron followed the gradient poorly.", "At La1, La2 and In, a coarser mesh of k-points may change the gradient by up to a quarter, or by 0.04 × 10²¹ V/m² where it is small.", "The remaining notes are on the crystal's structure and ground state.", "DFT often gives a metal weak moments that the real one lacks, so this one's may not be real."]}, "run_times": {"this_property": ["r²SCAN single point with electric field gradients, 2 runs (7 atoms, spin-polarised): 73 s (972 k-points) and 1.9 min (2,100 k-points) on 16 vCPUs (AMD EPYC).", "r²SCAN single point (7 atoms, 480 k-points, spin-polarised): 41 s on 16 vCPUs (AMD EPYC).", "Together these used 61 vCPU-minutes."]}}